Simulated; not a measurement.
{"formula": "TlNiRhCl6", "space_group": "P312", "property": "effective masses", "method": {"name": "r²SCAN+U+rVV10 without spin–orbit coupling or phonons, as the bare bands' conductivity masses, averaged over each edge's carriers at 300 K", "program": "The DFT code and BoltzTraP2 26.3.1"}, "notes": ["A carrier's mass is the harmonic mean over directions.", "The distance to the next band is the least at one k-point, among the states within 0.1 eV of the edge.", "The masses are averaged over magnetic domains.", "Spin–orbit coupling on its heavy atoms can change the masses markedly.", "The moments are held in their order, which a real crystal may have lost at 300 K. Another order, even of nearly the same energy, can halve or double a heavy mass.", "These masses can depend strongly on the U, and with the same U two codes differed by a quarter in one of our tests. Real carriers in such a crystal may hop as small polarons, which are left out.", "The remaining notes are on the crystal's structure and ground state.", "In our tests on five chlorides and bromides, the gap in r²SCAN with a U was up to 1.5 eV too narrow.", "r²SCAN+U+rVV10 can choose the wrong magnetic order, or give one to a crystal that really has none."], "caution": "Some of these results are doubtful; see the notes after them.", "values": {"electron_mass_mₑ": 2.3, "electron_masses_by_direction_mₑ": {"in the ab plane": 3.1, "along c": 1.6}, "electron_density_of_states_mass_mₑ": 3.5, "effective_density_of_conduction_states_at_300_K_per_cm3": 1.6e+20, "distance_to_the_next_conduction_band_of_its_spin_eV": 0.0, "hole_mass_mₑ": 4.1, "hole_masses_by_direction_mₑ": {"in the ab plane": 4.8, "along c": 3.2}, "hole_density_of_states_mass_mₑ": 9.1, "effective_density_of_valence_states_at_300_K_per_cm3": 6.9e+20, "distance_to_the_next_valence_band_of_its_spin_eV": 0.01}, "structure": {"cell": {"a": 6.12, "c": 7.11}, "sites": [["Tl", "1a", 0, 0, 0], ["Ni", "1d", "1/3", "2/3", 0.5], ["Rh", "1f", "2/3", "1/3", 0.5], ["Cl", "6l", 0.3647, 0.0073, 0.6882]], "relaxed_in": "r²SCAN+U+rVV10 (U = 2.4 eV on Ni)", "starting_structure": "a calculated one from the Alexandria database"}, "ground_state": {"method": "r²SCAN+U+rVV10", "program": "dft", "energy_above_hull_meV_per_atom": 44, "magnetic_order": "antiferromagnetic", "kind_of_order_is_decided_in_this_method": false}, "notes_on_the_results": {"notes": ["The magnetic cell is twice as large as the crystal's primitive cell. That folds the bands, so the next band can be the same one, brought from another wavevector.", "The remaining notes are on the crystal's structure and ground state.", "The magnetic order is undecided, since the lowest states are too close to rank with confidence."], "on_the_method": {"known_error": "We have no test on magnets or on bands as narrow as its holes', whose masses depend strongly on the functional and the U, and whose real carriers often hop as small polarons."}}, "run_times": {"this_property": ["r²SCAN+U+rVV10 single point with band energies, 6 runs (18 atoms, 96 k-points, spin-polarised): from 36 s (bands at 2 k-points) to 5.4 min (bands at 320 k-points) on 16 vCPUs (Intel Xeon), summing to 17 min.", "BoltzTraP2, band interpolation and Boltzmann transport (18 atoms, 20 bands, 554 irreducible k-points): 7 s on 4 vCPUs (Intel Xeon).", "Together these used 4.6 vCPU-hours."]}}